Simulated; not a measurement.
{"formula": "Sc3CuGa3", "space_group": "C2/m", "property": "plasma frequency and Fermi velocity", "method": {"name": "r²SCAN", "program": "The DFT code and BoltzTraP2 26.3.1", "known_error": "In our tests on 28 metals, its plasma frequencies missed the measured ones by 13% in the median and were mostly too high, most of all in the magnets Fe and FeSn, at 1.7 and 2.6 times the measured."}, "notes": ["BoltzTraP2 interpolated the bands from 1796 irreducible k-points. The sums over the Fermi surface are at 300 K, without spin–orbit coupling. The plasma frequency is Drude's, unscreened. All electrons are taken to have one mean free path λ, which isn't calculated. Correlations that make electrons heavier are left out."], "values": {"plasma_frequency_eV": 2.52, "rms_fermi_velocity_1e5_m_per_s": 2.69, "resistivity_times_mean_free_path_1e-16_ohm_m2": 23.3, "lowest_plasma_frequency_eV": 1.93, "highest_plasma_frequency_eV": 3.05, "resistivity_times_mean_free_path_along_best_axis_1e-16_ohm_m2": 18.2, "resistivity_times_mean_free_path_along_worst_axis_1e-16_ohm_m2": 34.5}, "structure": {"cell": {"a": 10.003, "b": 4.116, "c": 13.31, "beta": 109.62}, "sites": [["Sc", "4i", 0.0359, 0, 0.3832], ["Sc", "4i", 0.1008, 0, 0.9218], ["Sc", "4i", 0.2364, 0, 0.2266], ["Cu", "4i", 0.2557, 0, 0.6074], ["Ga", "4i", 0.365, 0, 0.4542], ["Ga", "4i", 0.3845, 0, 0.9244], ["Ga", "4i", 0.4733, 0, 0.7659]], "relaxed_in": "r²SCAN", "starting_structure": "a calculated one from the Alexandria database"}, "ground_state": {"method": "r²SCAN", "program": "dft", "energy_above_hull_meV_per_atom": 11, "magnetic_order": "none"}, "notes_on_the_results": {"notes": ["The plasma frequency is 3.05 eV along b, 2.47 at 19° from a and 1.93 at 19° from the normal to the ab plane, with a root mean square of 2.52. On their own k-mesh, these sums have 0.62 states per eV and atom at the Fermi level.", "The resistivity times λ is 18.2 × 10⁻¹⁶ Ω m² along b, 22.2 at 20° from [10−1] and 34.5 at 3° from [101], with a harmonic mean of 23.3."]}, "run_times": {"this_property": ["r²SCAN single point with band energies, 8 runs (14 atoms, 200 k-points): from 17 s (bands at 82 k-points) to 38 s (bands at 898 k-points) on 16 vCPUs, summing to 3.5 min.", "BoltzTraP2, band interpolation and Boltzmann transport, 4 runs (14 atoms, 10 bands): from 4 s (82 irreducible k-points) to 26 s (1,796 irreducible k-points) on 4 vCPUs (Intel Xeon), summing to 39 s.", "Together these used 58 vCPU-minutes."]}}